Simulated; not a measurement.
{"material": "amorphous B₅₅Ca₄₅ oxide", "nominal_atomic_percent": {"B": 24.18, "Ca": 19.78, "O": 56.04}, "how_its_cells_were_made": "The learned potential PET-MAD-S 1.6 cooled 6 melts of about 99 atoms (starting temperature 2300 to 3000 K) at 64 to 83 K/ps, with its pressure corrected to DFT's, to 45% of their starting temperature, and then to 300 K in a few ps. VASP, in r²SCAN+rVV10 without spin, then relaxed each glass's atoms and volume at 0 K. Springs kept the hot anions from pairing. So fast a quench leaves more disorder than a real glass has, and the composition may really crystallise or unmix.", "cell": "Number 2 of 6. One cell's values scatter about the glass's.", "atoms_in_the_cell": {"B": 24, "Ca": 19, "O": 55}, "structure": {"method": "A learned potential's quench, last relaxed in r²SCAN+rVV10 by our DFT code.", "cubic_cell_side_angstrom": 10.545, "positions_angstrom": {"B": [[3.91, 2.83, 4.24], [8.16, 7.26, 0.77], [6.82, 4.14, 6.51], [6.5, 0.18, 2.35], [3.38, 1.55, 9.51], [4.17, 8.33, 6.61], [9.94, 8.68, 10.49], [10.09, 6.93, 6.27], [1.79, 6.04, 2.48], [6.45, 2.2, 7.5], [3.89, 6.52, 8.37], [8.63, 6.51, 8.29], [1.25, 0.39, 2.91], [8.42, 7.42, 4.55], [8.36, 0.75, 7.13], [4.95, 2.83, 0.1], [10.4, 4.99, 9.08], [0.1, 0.06, 6.58], [6.59, 5.8, 4.74], [1.01, 5.64, 6.22], [9.78, 3.06, 10.48], [3.82, 6.86, 1.07], [8.34, 3.91, 4.64], [7.64, 9.17, 10.01]], "Ca": [[6.34, 5.28, 9.81], [3.79, 3.38, 7.13], [9.31, 5.33, 2.44], [1.45, 8.91, 4.92], [5.43, 4.3, 2.46], [3.64, 1.14, 1.94], [4.78, 0.31, 5.19], [4.63, 9.38, 9.87], [5.98, 7.92, 2.46], [1.29, 3.4, 4.33], [3.58, 6.19, 4.89], [2.4, 4.51, 10.19], [9.65, 1.88, 2.23], [1.76, 8.63, 1.69], [0.76, 0.73, 9.2], [7.32, 1.33, 10.42], [1.38, 7.93, 8.44], [7.05, 8.6, 7.17], [8.68, 10.05, 4.02]], "O": [[8.24, 7.81, 3.28], [7.45, 6.88, 5.36], [7.26, 8.32, 0.49], [0.09, 3.69, 9.57], [9.39, 3.38, 4.0], [7.82, 10.49, 6.2], [4.85, 6.02, 0.95], [3.46, 7.45, 9.26], [0.9, 5.8, 8.98], [7.6, 1.6, 7.97], [9.66, 7.72, 5.15], [6.42, 3.63, 7.74], [2.02, 4.79, 6.12], [3.95, 8.21, 1.29], [4.77, 1.91, 9.59], [7.94, 3.58, 5.93], [2.96, 0.44, 10.18], [9.43, 7.34, 7.5], [1.09, 7.06, 6.36], [0.01, 0.13, 5.25], [9.2, 3.72, 0.94], [6.03, 5.05, 5.89], [7.66, 6.1, 1.1], [2.55, 2.35, 8.8], [9.68, 1.69, 10.43], [6.22, 10.0, 3.49], [2.4, 10.22, 3.2], [1.93, 7.04, 3.41], [10.19, 5.48, 6.04], [3.18, 2.19, 5.22], [7.39, 6.91, 8.6], [8.98, 9.43, 9.85], [9.54, 7.54, 0.65], [4.1, 5.2, 8.66], [9.72, 0.77, 7.42], [3.59, 4.12, 3.88], [5.6, 6.24, 3.87], [1.34, 1.75, 2.71], [4.87, 9.22, 7.34], [0.68, 9.01, 10.3], [6.77, 9.81, 9.26], [4.05, 6.97, 7.03], [2.48, 6.28, 1.23], [6.2, 3.29, 0.35], [1.07, 9.91, 7.26], [7.75, 0.77, 2.22], [5.65, 0.22, 1.26], [5.45, 1.71, 6.81], [9.08, 5.31, 8.81], [3.87, 3.17, 0.84], [7.55, 4.86, 3.98], [0.11, 10.22, 2.61], [4.9, 2.16, 3.56], [3.67, 8.6, 5.38], [1.0, 4.97, 2.57]]}}, "density": {"method": "The volume that VASP's r²SCAN+rVV10 gave after the learned potential's quench.", "known_error": "It was 4% from the measured density (root mean square) in 45 oxide glasses and dense films.", "g_per_cm3": 2.69}, "thermal_conductivity": {"method": "Calculated by the harmonic theory of Allen and Feldman, in r²SCAN+rVV10 without spin, by our plane-wave PAW DFT code. That relaxed the cell's atoms again at its volume, to 0.003 eV/Å, and found its force constants by perturbation theory, at 500 eV and Γ. They were interpolated to 4×4×4 wavevectors, with the long-ranged forces of the Born charges. A mode's diffusivity sums its couplings to the others by the heat flux, and we gave that sum's delta function a Gaussian's standard deviation of 1.3 meV, which is four spacings of the lower half of the modes. The modes have Bose–Einstein statistics, and the structure is frozen at every temperature. Anharmonicity, the long free paths of sound waves, any electrons' heat and a film's interfaces are left out.", "known_error": "It usually reads low, and it failed its check on films. For about 55 bulk oxide glasses at room temperature, it gave a median 0.8 of the measured value, and 0.65 to 1.1 for eight in ten. About a quarter of those were measured as diffusivities, which we multiplied by our own heat capacities. For 19 oxide and nitride films the median was 0.8 too, but that range was 0.5 to 1.6, and it predicted the changes between one laboratory's films no better than assuming none. In–Zn and In–Ga–Zn oxides read 0.45 to 0.75, and no oxide of Hf or Zr could be checked. Other temperatures are nearly unchecked, and the cold values can be much lower still, as Si₃N₄'s was at 100 K.", "at_300_k_w_per_m_k": 0.727, "along_x_y_and_z_at_300_k_w_per_m_k": [0.708, 0.773, 0.701], "by_temperature_w_per_m_k": {"100 K": 0.454, "150 K": 0.585, "200 K": 0.656, "250 K": 0.698, "300 K": 0.727, "400 K": 0.765, "500 K": 0.789, "600 K": 0.807}}, "dielectric_response": {"method": "Perturbation theory in r²SCAN+rVV10 by our DFT code, on a shifted 2×2×2 mesh, with the ions' part from the harmonic modes at Γ. One soft mode can dominate that part in a cell.", "known_error": "These weren't themselves checked against measurements. In 356 oxide cells both constants were a median 2% above those of a method in VASP, whose static constant erred by about 25% against measured oxides. That one was 1.6 to 1.8 times too high for five of nine films with much La or Zr, and only 0.4 to 0.6 of the four highest measured constants, those of Nb₂O₅, SrTa₂O₆, LaLuO₃ and a bismuth borate.", "electronic_dielectric_constant": 2.71, "static_dielectric_constant": 8.42, "mean_born_charges_e": {"B": 2.03, "Ca": 2.36, "O": -1.7}}, "run_times": ["r²SCAN+rVV10 relaxation, perturbation theory with a field and Allen–Feldman sums in our DFT code (98 atoms): 387 s on 16 vCPUs (AMD EPYC)."]}